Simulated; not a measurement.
{"formula": "Ca3La3Pd4", "space_group": "Amm2", "property": "plasma frequency and Fermi velocity", "method": {"name": "r²SCAN", "program": "The DFT code and BoltzTraP2 26.3.1", "known_error": "In our tests on 28 metals, its plasma frequencies missed the measured ones by 13% in the median and were mostly too high, most of all in the magnets Fe and FeSn, at 1.7 and 2.6 times the measured."}, "notes": ["BoltzTraP2 interpolated the bands from 126 irreducible k-points. The sums over the Fermi surface are at 300 K, without spin–orbit coupling. The plasma frequency is Drude's, unscreened. All electrons are taken to have one mean free path λ, which isn't calculated. Correlations that make electrons heavier are left out."], "structure": {"cell": {"a": 4.169, "b": 11.223, "c": 11.461}, "sites": [["Ca", "2a", 0, 0, 0], ["Ca", "4e", 0.5, 0.2442, 0.0849], ["La", "2a", 0, 0, 0.6779], ["La", "4d", 0, 0.1625, 0.3363], ["Pd", "2b", 0.5, 0, 0.211], ["Pd", "2b", 0.5, 0, 0.4704], ["Pd", "4e", 0.5, 0.1323, 0.8319]], "relaxed_in": "r²SCAN", "starting_structure": "a calculated one from the Alexandria database"}, "values": {"plasma_frequency_eV": 2.13, "rms_fermi_velocity_1e5_m_per_s": 2.42, "resistivity_times_mean_free_path_1e-16_ohm_m2": 29.2, "lowest_plasma_frequency_eV": 1.9, "highest_plasma_frequency_eV": 2.38, "resistivity_times_mean_free_path_along_best_axis_1e-16_ohm_m2": 24.4, "resistivity_times_mean_free_path_along_worst_axis_1e-16_ohm_m2": 34.4}, "ground_state": {"method": "r²SCAN", "program": "dft", "energy_above_hull_meV_per_atom": 20, "magnetic_order": "none"}, "notes_on_the_results": {"notes": ["The plasma frequency is 2.38 eV along a, 2.07 along b and 1.90 along c, with a root mean square of 2.13. On their own k-mesh, these sums have 0.79 states per eV and atom at the Fermi level.", "The resistivity times λ is 24.4 × 10⁻¹⁶ Ω m² along a, 30.5 along b and 34.4 along c, with a harmonic mean of 29.2."]}, "run_times": {"this_property": ["r²SCAN single point with band energies, 3 runs (10 atoms, 160 k-points): from 18 s (bands at 60 k-points) to 41 s (bands at 320 k-points) on 16 vCPUs (AMD EPYC), summing to 83 s.", "BoltzTraP2, band interpolation and Boltzmann transport, 2 runs (10 atoms): 3 s (7 bands, 60 irreducible k-points) and 3 s (6 bands, 126 irreducible k-points) on 4 vCPUs (AMD EPYC).", "Together these used 23 vCPU-minutes."]}}